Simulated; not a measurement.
{"what": "The least recoil energy that knocks ZnCl off a surface, as in sputtering and in the ion step of plasma atomic layer etching", "surface": "bare wurtzite ZnO(10-10), then modified (O replaced by 2 Cl: 2 in the cell, or 1.5 per nm²)", "kick": "It's given to the group ZnCl, led by its Zn, with ligands that it shared with its neighbours, along the outward normal. All its atoms get the same velocity, whereas a real collision usually hits one. Of a recoil of the Zn alone, only 65% would be the motion of the group as a whole, so its threshold could be quite different.", "series": "Other records change the material, its ending, the modifier, its coverage, the kicked atoms or the angle.", "method": "Born–Oppenheimer molecular dynamics in plane-wave PAW DFT, with r²SCAN in VASP, a cutoff of 400 eV and no dipole correction. It has Γ alone, Gaussian smearing of 0.08 eV, whose free energy it follows, and the PAW files Cl, O and Zn.", "search": "The kicked atoms are given one common velocity, and the rest start still, at 0 K. Velocity Verlet moves them on VASP's forces, with no thermostat and a time step that keeps each move under about 0.1 Å. As bonds stretch, the electrons are solved again from spin-polarised starts, and a lower state is taken. A trial near the threshold then goes back to about where that state became the lower. The energy that it still gains is added to the outward motion of the kicked atoms and their ligands. A trial ends once the leading atom has turned back, or has come clear, with whatever it carries, by 2.5 Å more than the covalent radii's sum and at least 4 Å, or by 0.8 Å less once it's over the whole slab and pulled by under 0.2 eV/Å. One that does neither in 1.6 ps or 700 steps, or that nears the slab's next image, counts as not leaving. One that is clear counts as leaving if it has energy to spare. That is its kinetic energy along the normal, less the binding that remains and the numerical drift of the total energy, of which a hot molecule, or one with atoms that weren't kicked, is charged only its rise's share. The binding comes from the slab and the fragment calculated apart, each neutral and as it stands. Kicks are tried until one that takes it off and one that doesn't lie within 6%. That assumes that a stronger kick never does less, which can fail where the atom runs into others or can take them with it. Where that seemed likely, a weaker kick was tried too.", "limits": "This is one site and one direction, and counts only the first flight. What leaves is taken to be neutral, and the electrons stay in their lowest state that was found. Their total spin is free to change, which a real flight may be too quick for, and would then cost more. There are no vibrations, which would spread the threshold, and no spin–orbit coupling, which would lower it for a heavy open-shell atom. It isn't the ion energy at which sputtering begins, since an ion passes on only part of its energy, and that has to be turned outwards.", "check_against_measurements": "Three thresholds in r²SCAN were checked against electron-beam damage. A threshold's largest part is the energy to free an atom, which was checked by 24 elements' cohesive energies, without zero-point or spin–orbit terms. In r²SCAN those are a mean of 0.36 eV (6%) off, and the differences between elements 0.51 eV (25%), of which 94% have the right sign. The three thresholds meet the marks that were set beforehand, and those differences miss theirs, of 20%. Neither check has a surface of this sort, so it's unchecked.", "slab": "Zn₆₄Cl₄O₆₂, over 134 Å². The slab was cut from the bulk crystal, with 4 bilayers, of which the lowest 2 are held. Its back is bare and relaxed. The modified layer is the lowest, in r²SCAN+rVV10 in our DFT code, of those that learned potentials proposed after 7,985 trial structures. A plasma leaves a layer that is less ordered, and often thicker. Its lattice is r²SCAN+rVV10's, from our DFT code. Its free atoms were relaxed in r²SCAN in VASP, to a largest force of 0.03 eV/Å.", "threshold_in_r²SCAN": {"eV": 6.31, "between_eV": [6.2, 6.541], "found": "where the spare energy vanishes, by interpolation", "the_Zn_leaves_just_above_it_as": "ZnCl₂"}, "the_kicked_atoms": {"about": "In r²SCAN, before the kick. Bonds are judged by distance, up to 1.25 times the covalent radii's sum, but none is counted between a compound's cations, and only one for an H on a non-metal. Bader's charges scatter by about 0.1 e between like atoms.", "kicked_mass_Da": 100.8, "depth_of_the_Zn_under_the_highest_atom_Å": 2.85, "bonds_to_the_rest_Å": {"Zn–O": [1.93, 1.95], "Zn–Cl": [2.31], "Cl–Zn": [2.31, 2.71]}, "bonds_within_the_group_Å": {"Zn–Cl": [2.32]}, "in_the_way": "Going straight, a kicked Zn would pass 1.85 Å from Cl 128. They're 2.32 Å apart at rest, and their covalent radii sum to 2.24. So it probably has to squeeze past, and the threshold may not be a measure of its bonds alone.", "Bader_charges_e": {"the_kicked_Zn": 1.21, "the_whole_group": 0.6, "mean_of_the_atoms_that_hold_it": {"Cl": -0.61, "O": -1.27, "Zn": 1.25}}, "the_slab's_gap_on_these_k_points_eV": 1.31}, "frozen_removal_energy": {"about": "The energy to take the kicked atoms far away with every atom frozen, theirs and the slab's, as single points on the r²SCAN structure. The slab and the free atoms are each neutral, and each the lowest that a few starting spins led to. The other methods start from r²SCAN's electronic states, and only rVV10 has long-range dispersion. Nothing relaxes, so it's more than a desorption energy.", "eV": {"r²SCAN": 7.08, "r²SCAN+rVV10": 7.51, "PBEsol": 6.84, "RPBE": 4.89, "HSE06": 6.92}, "the_methods": "agree that it costs energy", "spread_eV": 2.62, "spread_%_of_r²SCAN's": 37.0, "moments_in_r²SCAN_μB": {"free ZnCl": 1, "the slab that is left": 0.86}}, "trials_in_r²SCAN": [{"kick_eV": 6.2, "outcome": "ZnCl₂ comes clear, but would fall back", "after_fs": 340, "steps_calculated": 115, "highest_rise_of_the_group's_centre_Å": 4.32, "kinetic_energy_along_the_normal_eV": 0.08, "binding_that_remains_eV": 0.12, "spare_eV": -0.1, "drift_of_the_total_energy_%_of_the_kick": 2.3}, {"kick_eV": 6.541, "outcome": "ZnCl₂ leaves", "after_fs": 303, "steps_calculated": 103, "highest_rise_of_the_group's_centre_Å": 4.76, "kinetic_energy_along_the_normal_eV": 0.37, "binding_that_remains_eV": 0.07, "spare_eV": 0.2, "drift_of_the_total_energy_%_of_the_kick": 2.8}, {"kick_eV": 6.932, "outcome": "ZnCl₂ leaves", "after_fs": 275, "steps_calculated": 94, "highest_rise_of_the_group's_centre_Å": 5.06, "kinetic_energy_along_the_normal_eV": 0.75, "binding_that_remains_eV": 0.07, "spare_eV": 0.57, "drift_of_the_total_energy_%_of_the_kick": 2.8}, {"kick_eV": 10.21, "outcome": "ZnCl₂ leaves", "after_fs": 185, "steps_calculated": 71, "highest_rise_of_the_group's_centre_Å": 5.74, "kinetic_energy_along_the_normal_eV": 3.61, "binding_that_remains_eV": 0.07, "spare_eV": 3.46, "drift_of_the_total_energy_%_of_the_kick": 0.9}], "the_slowest_flight_that_left": {"about": "In r²SCAN, after the kick of 6.541 eV. The rise, the kinetic energy and the pull are along the normal, for the centre of mass of the kicked atoms with any ligands that hung on them, less any that have broken away. Their moment is that within the PAW spheres, which hold only part of it.", "columns": ["fs", "rise_Å", "kinetic_energy_eV", "the_cell's_potential_energy_eV", "pull_back_eV_per_Å", "moment_μB"], "rows": [[15.69, 0.54, 5.46, 0.99, 3.26, 0.0], [33.17, 1.06, 3.95, 1.86, 2.27, 0.0], [51.17, 1.52, 3.11, 2.44, 1.65, 0.0], [72.17, 2.0, 2.32, 3.37, 1.74, 0.0], [99.17, 2.51, 1.54, 3.47, 0.9, 0.0], [129.17, 3.0, 1.28, 4.0, 0.5, 0.0], [165.17, 3.52, 0.9, 4.35, 0.76, 0.0], [207.17, 4.02, 0.59, 4.63, 0.87, 0.0], [264.17, 4.5, 0.25, 4.52, 0.3, 0.0]], "hardest_pull_eV_per_Å": 3.28, "at_a_rise_of_Å": 0.63, "as_ZnCl₂_comes_clear": {"angle_from_the_normal_deg": 35, "kinetic_energy_of_its_sideways_motion_eV": 0.18, "kinetic_energy_of_its_rotation_and_vibration_eV": 0.39, "kinetic_energy_of_the_slab_eV": 1.34, "largest_move_of_an_atom_of_the_slab_Å": 0.72}}, "tests_of_the_method": {"The frozen removal energy in r²SCAN on a shifted 2×2 mesh": {"eV": 7.1, "difference_eV": 0.02, "difference_%": 0.3}}, "structure": {"about": "In Å, with atoms counted from 0.", "cell": [[12.903, 0.0, 0.0], [0.0, 10.392, 0.0], [0.0, 0.0, 25.3]], "symbols": ["Zn", "Zn", "Zn", "Zn", "Zn", "Zn", "Zn", "Zn", "O", "O", "O", "O", "O", "O", "O", "O", "Zn", "Zn", "Zn", "Zn", "Zn", "Zn", "Zn", "Zn", "O", "O", "O", "O", "O", "O", "O", "O", "Zn", "Zn", "Zn", "Zn", "Zn", "Zn", "Zn", "Zn", "O", "O", "O", "O", "O", "O", "O", "O", "Zn", "Zn", "Zn", "Zn", "Zn", "Zn", "Zn", "Zn", "O", "O", "O", "O", "O", "O", "O", "O", "Zn", "Zn", "Zn", "Zn", "Zn", "Zn", "Zn", "Zn", "O", "O", "O", "O", "O", "O", "O", "O", "Zn", "Zn", "Zn", "Zn", "Zn", "Zn", "Zn", "Zn", "O", "O", "O", "O", "O", "O", "O", "O", "Zn", "Zn", "Zn", "Zn", "Zn", "Zn", "Zn", "Zn", "O", "O", "O", "O", "O", "O", "O", "Zn", "Zn", "Zn", "Zn", "Zn", "Zn", "Zn", "Zn", "O", "O", "O", "O", "O", "O", "Cl", "O", "Cl", "Cl", "Cl"], "positions": [[1.607, 5.359, 2.344], [1.607, 0.163, 2.344], [4.833, 5.359, 2.344], [4.833, 0.163, 2.344], [8.059, 5.359, 2.344], [8.059, 0.163, 2.344], [11.284, 5.359, 2.344], [11.284, 0.163, 2.344], [1.611, 1.972, 2.0], [1.611, 7.168, 2.0], [4.837, 1.972, 2.0], [4.837, 7.168, 2.0], [8.062, 1.972, 2.0], [8.062, 7.168, 2.0], [11.288, 1.972, 2.0], [11.288, 7.168, 2.0], [12.901, 2.578, 2.815], [12.901, 7.774, 2.815], [3.224, 2.578, 2.815], [3.224, 7.774, 2.815], [6.45, 2.578, 2.815], [6.45, 7.774, 2.815], [9.676, 2.578, 2.815], [9.676, 7.774, 2.815], [12.897, 4.541, 2.964], [12.897, 9.737, 2.964], [3.22, 4.541, 2.964], [3.22, 9.737, 2.964], [6.446, 4.541, 2.964], [6.446, 9.737, 2.964], [9.672, 4.541, 2.964], [9.672, 9.737, 2.964], [-0.001, 5.179, 4.878], [-0.001, 10.376, 4.878], [3.225, 5.179, 4.878], [3.225, 10.376, 4.878], [6.45, 5.179, 4.878], [6.45, 10.376, 4.878], [9.676, 5.179, 4.878], [9.676, 10.376, 4.878], [0.003, 1.941, 4.765], [0.003, 7.137, 4.765], [3.228, 1.941, 4.765], [3.228, 7.137, 4.765], [6.454, 1.941, 4.765], [6.454, 7.137, 4.765], [9.68, 1.941, 4.765], [9.68, 7.137, 4.765], [1.616, 2.556, 5.675], [1.616, 7.752, 5.675], [4.841, 2.556, 5.675], [4.841, 7.752, 5.675], [8.067, 2.556, 5.675], [8.067, 7.752, 5.675], [11.293, 2.556, 5.675], [11.293, 7.752, 5.675], [1.612, 4.53, 5.758], [1.612, 9.726, 5.758], [4.838, 4.53, 5.758], [4.838, 9.726, 5.758], [8.064, 4.53, 5.758], [8.064, 9.726, 5.758], [11.289, 4.53, 5.758], [11.289, 9.726, 5.758], [1.605, 5.184, 7.619], [1.615, 10.373, 7.622], [4.827, 5.193, 7.609], [4.832, 10.312, 7.626], [8.075, 5.194, 7.609], [8.071, 10.313, 7.626], [11.298, 5.184, 7.619], [11.288, 10.374, 7.621], [1.639, 1.955, 7.598], [1.64, 7.163, 7.594], [4.799, 1.884, 7.535], [4.819, 7.164, 7.56], [8.104, 1.884, 7.536], [8.084, 7.165, 7.561], [11.264, 1.955, 7.597], [11.264, 7.162, 7.592], [0.0, 2.595, 8.457], [0.0, 7.786, 8.461], [3.276, 2.577, 8.533], [3.255, 7.754, 8.578], [6.451, 2.494, 8.374], [6.451, 7.779, 8.475], [9.627, 2.577, 8.533], [9.65, 7.757, 8.575], [0.0, 4.563, 8.564], [0.0, 9.752, 8.541], [3.219, 4.537, 8.51], [3.226, 9.741, 8.595], [6.451, 4.453, 8.36], [6.452, 9.754, 8.603], [9.684, 4.537, 8.51], [9.678, 9.742, 8.595], [12.903, 5.184, 10.525], [0.0, 10.339, 10.504], [3.123, 5.087, 10.42], [3.122, 10.444, 10.44], [6.451, 4.995, 10.219], [6.451, 10.459, 10.423], [9.779, 5.087, 10.42], [9.781, 10.445, 10.439], [0.0, 1.921, 10.378], [12.902, 7.157, 10.397], [3.331, 2.005, 10.491], [3.258, 7.09, 10.479], [6.451, 1.987, 10.258], [6.45, 7.014, 10.223], [9.571, 2.006, 10.491], [1.617, 2.706, 11.05], [1.643, 7.924, 11.054], [4.959, 2.777, 11.397], [4.951, 6.956, 11.484], [7.943, 2.778, 11.397], [7.952, 6.955, 11.481], [11.285, 2.706, 11.05], [11.258, 7.925, 11.054], [1.584, 4.529, 11.377], [1.602, 9.758, 11.345], [4.827, 4.71, 11.22], [8.075, 4.711, 11.22], [11.319, 4.529, 11.377], [11.301, 9.759, 11.346], [6.453, 6.905, 13.272], [9.645, 7.09, 10.476], [4.793, 9.644, 11.819], [8.11, 9.644, 11.818], [6.451, 2.407, 13.183]], "held_atoms": [0, 1, 2, 3, 4, 5, 6, 7, 8, 9, 10, 11, 12, 13, 14, 15, 16, 17, 18, 19, 20, 21, 22, 23, 24, 25, 26, 27, 28, 29, 30, 31, 32, 33, 34, 35, 36, 37, 38, 39, 40, 41, 42, 43, 44, 45, 46, 47, 48, 49, 50, 51, 52, 53, 54, 55, 56, 57, 58, 59, 60, 61, 62, 63], "kicked_atoms": [101, 127], "direction_of_the_kick": [0, 0, 1], "moves_of_over_0.2_Å_by_the_end_of_the_trial_at_6.541_eV": {"O 94": [-0.04, 0.0, 0.2], "Zn 97": [-0.19, -0.06, 0.12], "Zn 99": [-0.38, 0.06, -0.18], "Zn 100": [0.19, -0.09, 0.17], "Zn 101": [0.07, 1.31, 5.16], "Zn 102": [-0.2, 0.06, 0.3], "Zn 103": [-0.16, -0.15, 0.02], "Zn 113": [-0.08, -0.02, -0.54], "Zn 114": [0.01, -0.26, 0.05], "Zn 116": [-0.19, 0.7, -0.04], "O 122": [-0.02, -0.22, 0.35], "O 124": [-0.18, -0.07, 0.17], "Cl 125": [-0.29, 0.33, 0.05], "O 126": [-0.15, 0.05, 0.17], "Cl 127": [0.16, 0.7, 4.01], "Cl 128": [-0.62, 0.26, -0.17], "Cl 129": [1.94, -0.17, 2.04]}}, "run_times": ["r²SCAN relaxation in VASP (130 atoms): 1,172 s on 32 vCPUs (AMD EPYC).", "single point in VASP (r²SCAN), 8 runs (127 to 130 atoms): 182 to 1,103 s each on 32 vCPUs (AMD EPYC, Intel Xeon).", "single points of a free atom or molecule in VASP, in several spin states (r²SCAN), 5 runs (2 to 3 atoms): 58 to 88 s each on 16 vCPUs (AMD EPYC).", "a leg of a r²SCAN trajectory in VASP, 11 runs (130 atoms): 664 to 5,247 s each on 32 vCPUs (AMD EPYC, Intel Xeon).", "single points in VASP (r²SCAN, r²SCAN+rVV10, PBEsol, RPBE), 2 runs (128 to 130 atoms): 395 to 808 s each on 32 vCPUs (AMD EPYC).", "single points of a free atom or molecule in VASP, in several spin states (r²SCAN, r²SCAN+rVV10, PBEsol, RPBE) (2 atoms): 70 s on 16 vCPUs (AMD EPYC).", "r²SCAN single point in VASP, with Bader's charges by critic2 (130 atoms): 206 s on 32 vCPUs (AMD EPYC).", "single points in VASP (r²SCAN, HSE06), 2 runs (128 to 130 atoms): 1,522 to 6,775 s each on 32 vCPUs (AMD EPYC, Intel Xeon).", "single points of a free atom or molecule in VASP, in several spin states (r²SCAN, HSE06) (2 atoms): 91 s on 16 vCPUs (AMD EPYC)."]}